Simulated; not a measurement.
{"formula": "CdMoTeO6", "space_group": "P-42_1m", "property": "point defect", "of": {"defect": "In on Cd's site"}, "method": {"name": "DD-RSH-CAM supercell at one k-point, with the atoms held where r²SCAN+rVV10 left them after a search in PBEsol, and corrected for its size", "program": "VASP 6.6.1, with our DFT code for the band gap and the permittivities, and pydefect 0.10.1 for the correction", "known_error": "Seventeen donors' levels were 0.19 eV from measured ones on average, but the six deeper than 0.1 eV were 0.4 off and the worst 1.7."}, "notes": ["Charges from +1 to −1 were calculated, in a supercell of 72 atoms whose images lie 10.5 Å apart. There, at one mean-value k-point, away from Γ, VASP relaxed eleven defect structures with PBEsol, and then, with r²SCAN+rVV10, the best at each charge that the defect held. A relaxation stops, often at its first step in the second functional, once it is predicted to gain under 4 meV more in the first or 8 meV in the second, and that gain is counted. One that runs out of steps may have up to 50 meV left. The size correction (after Kumagai and Oba) uses a static permittivity of 8 to 31 by axis.", "Only the nearest neighbours are listed, so longer bonds may be left out.", "The remaining notes are on the crystal's structure and ground state.", "In a wide-gap oxide of Ti, V, Nb, Ta, Mo or W, the gap in r²SCAN+rVV10 is typically 0 to 15% below the measured edge of absorption, by our tests."], "caution": "Some of these results are doubtful; see the notes after them.", "structure": {"cell": {"a": 5.261, "c": 8.991}, "sites": [["Cd", "2a", 0, 0, 0], ["Mo", "2c", 0, 0.5, 0.3155], ["Te", "2c", 0, 0.5, 0.7383], ["O", "4e", 0.1821, 0.6821, 0.4321], ["O", "4e", 0.2823, 0.7823, 0.7869], ["O", "4e", 0.306, 0.806, 0.1258]], "relaxed_in": "r²SCAN+rVV10", "starting_structure": "a measured one from the Crystallography Open Database"}, "values": {"host_band_gap_eV": 5.23, "stable_charges": null, "transition_levels": [{"charges": "+1/0", "above_valence_band_eV": null, "below_conduction_band_eV": null}]}, "ground_state": {"method": "r²SCAN+rVV10", "program": "our DFT code", "energy_above_hull_meV_per_atom": 9, "magnetic_order": "none"}, "notes_on_the_results": {"notes": ["VASP then ran DD-RSH-CAM on three of the defect's structures and on the perfect cell, with the atoms held. Those are the states that were stable in r²SCAN or might become so, and the hybrid hasn't tested any other charge. The valence-band top is the perfect cell's highest level, moved by r²SCAN's step from its k-point to the true top, and the gap of 5.2 eV is DD-RSH-CAM's by our DFT code. These values leave out spin–orbit coupling, which narrows the ground state's gap by 0.03 eV. DD-RSH-CAM's share of exact exchange falls from 100% at short range to 22% at long range, which is the inverse of the crystal's electronic permittivity, and is half way between at 0.3 Å. Where a band edge is made of d levels whose shell isn't full, DD-RSH-CAM's gap can be far too wide: by 1 to 3 eV in the monoxides from MnO to NiO (Liu et al., 2020, J. Phys.: Condens. Matter 32, 015502). In our tests it is 0.7 eV too wide in TiO₂, whose shell is empty, and in LiCoO₂, whose cobalt has no moment, it is 6.5 eV where HSE06 gives 4.2.", "The study in r²SCAN has these doubts. An electron traps itself beside it by 0.79 eV, and in the perfect crystal by 0.66 eV, so the defect hardly binds it, and the energy and levels at a charge of 0 aren't counted. The hybrid ran only on its structures, so a level beside a charge of 0 isn't settled here either.", "As the Fermi level rises through the gap, the defect's charge seems to go from +1 to 0. (+1/0) isn't settled, and came out 4.31 eV above the valence-band top and 0.92 eV below the conduction-band bottom. No negative state was found to be stable in the gap (but no starting structure put a second electron into the first one's distortion).", "Counting from the valence-band top, the study from r²SCAN+rVV10's energies, in HSE06's gap of 4.3 eV, has (+1/0) at 3.53 eV. That puts (+1/0) 0.79 eV below HSE06's conduction-band bottom. That study's energy at a charge of 0 isn't plain r²SCAN's, whose self-interaction tends to spread a carrier. The trapped electron's energy is taken from its orbital, as calculated in the same structure without that carrier. Not all of that study's levels are settled.", "At a charge of +1, it has 8 O at 2.13 to 2.62 Å, where Cd had 8 O at 2.22 to 2.68 Å. At a charge of 0, with one unpaired electron and 86% of the atoms' spin on one Mo, it has 8 O at 2.11 to 2.68 Å, where Cd had 8 O at 2.22 to 2.68 Å.", "At a charge of 0, DD-RSH-CAM leaves a force of 0.9 eV/Å, net of any in the perfect cell, on an atom, so that state might gain up to some tenths of an eV by relaxing. With self-interaction taken out, the study in r²SCAN traps an electron 0.79 eV from the conduction-band bottom, at a charge of 0. Methods can differ by half an eV or more on such a carrier, even on one structure.", "At a charge of −1 the extra electrons spread widely from each of the search's usual starting structures that settled in PBEsol, whose conduction band lies too low. So four distorted starting structures were relaxed again at a k-point where that band lies 0.27 eV higher. The lowest structure that kept those electrons localised was relaxed in r²SCAN+rVV10 at the usual k-point, and kept them there too."]}, "run_times": {"this_property": ["Our DFT code, r²SCAN DFPT permittivity and Born charges with their ground state (18 atoms, 36 k-points, further k-points of its own for the field's response): 14 s on 16 vCPUs (Intel Xeon).", "Our DFT code, RPA@r²SCAN dielectric matrix at one q-point with its ground state (18 atoms, 4 k-points, 1,038 empty bands, 150 eV screening cutoff): 19 s on 16 vCPUs (AMD EPYC).", "Our DFT code, DD-RSH-CAM single point (18 atoms, 32 k-points): 46 s on 16 vCPUs (Intel Xeon).", "Our DFT code, DD-RSH-CAM's screened stand-in single point with band energies (18 atoms, 32 k-points, bands at 3 k-points): 86 s on 16 vCPUs (Intel Xeon).", "Our DFT code, r²SCAN single point, 2 runs (18 atoms): 18 s (36 k-points) and 24 s (150 k-points) on 4 vCPUs (AMD EPYC).", "Our DFT code, r²SCAN single point with band energies, 3 runs (18 atoms, 36 k-points): from 20 s (bands at 29 k-points) to 32 s (bands at 45 k-points) on 4 vCPUs (AMD EPYC), summing to 72 s.", "Our DFT code, HSE06 single point with band energies (18 atoms, 32 k-points, bands at 3 k-points): 69 s on 16 vCPUs (AMD EPYC).", "Our DFT code, r²SCAN single point with band energies (18 atoms, 72 k-points, bands at 4 k-points): 15 s on 4 vCPUs (AMD EPYC).", "Our DFT code, r²SCAN DFPT Γ-point phonons, permittivity and Born charges with their ground state (18 atoms, 36 k-points, further k-points of its own for the field's response): 37 s on 16 vCPUs (AMD EPYC).", "pydefect, finite-size charge corrections, 18 runs: 2 to 4 s each on 4 vCPUs, summing to 46 s.", "Its runs, timed or not, include those on the perfect crystal, and the semilocal search for the defect's structures."]}}